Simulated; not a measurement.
{"formula": "LuInO3", "space_group": "Pnma", "property": "relaxed structure and formation energy", "method": {"name": "r²SCAN", "program": "dft", "known_error": "On oxides and halides in our tests, it missed measured formation enthalpies by 0.07 eV per atom and volumes by 1% on average. Its competing phases and elements may have used any of our builds. Put on one zero, their energies agreed within 0.13 meV per atom in nine of ten, but about one magnetic run in fifty ended in another state."}, "notes": ["The hull is built from a list of measured and predicted phases of these elements, in the same method. Most of those were relaxed by a learned potential and then loosely by DFT, which in a few left the potential's cell as it was.", "A label such as O1 counts that element's sites, in the structure's order.", "The formation energy is relative to hcp Lu (ferromagnetic in r²SCAN, unlike the real metal; the moments lower that metal by about 25 meV per Lu atom), tetragonal In and O₂ molecules.", "The gap in r²SCAN is typically 20 to 30% too narrow, by our tests."], "caution": "Some of these results are doubtful; see the notes after them.", "structure": {"cell": {"a": 5.719, "b": 8.158, "c": 5.402}, "sites": [["Lu", "4c", 0.0637, 0.25, 0.4744], ["In", "4a", 0, 0, 0], ["O", "4c", 0.4237, 0.25, 0.6518], ["O", "8d", 0.1907, 0.5799, 0.687]], "relaxed_in": "r²SCAN", "before_relaxation": {"source": "a guess, made by putting other elements into a known structure and scaling its cell", "space_group": "Pnma", "cell": {"a": 5.752, "b": 7.955, "c": 5.542}, "sites": [["Lu", "4c", 0.0551, 0.25, 0.4831], ["In", "4a", 0, 0, 0], ["O", "4c", 0.471, 0.25, 0.615], ["O", "8d", 0.209, 0.5623, 0.692]]}}, "values": {"formation_energy_eV_per_atom": -2.779, "energy_above_hull_meV_per_atom": 77, "cohesive_energy_eV_per_atom": 5.83, "band_gap_eV": 3.23, "gap_is_direct": true, "least_direct_gap_eV": 3.23, "density_g_per_cm3": 8.9, "volume_Å3_per_atom": 12.6, "magnetic_order": "none", "dimensions_of_bonding": 3, "is_polar": false, "nearest_neighbours_Å": {"In–O": 2.12, "Lu–O": 2.17}, "neighbours": {"Lu": "8 O (6 at 2.17 to 2.51 and 2 at 3.02 Å) [1 more O at 3.48 Å]", "In": "6 O (2 at 2.12, 2 at 2.14 and 2 at 2.24 Å) [InO₆ octahedron, angles 85 to 95°]", "O1": "2 Lu at 2.17 and 2.27 Å and 2 In at 2.24 Å", "O2": "2 In at 2.12 and 2.14 Å and 3 Lu (1 at 2.19, 1 at 2.51 and 1 at 3.02 Å)"}, "shortest_distances_of_other_pairs_Å": {"Lu–In": 3.23, "Lu–Lu": 3.75, "In–In": 3.93}, "lowest_mixture_of_other_formulas": [{"formula": "In2O3", "space_group": "Ia-3", "share_of_atoms": 0.5, "formation_energy_eV_per_atom": -1.851, "structure_is_from": "the Materials Project"}, {"formula": "Lu2O3", "space_group": "Ia-3", "share_of_atoms": 0.5, "formation_energy_eV_per_atom": -3.86, "structure_is_from": "the Materials Project"}], "energy_above_that_mixture_meV_per_atom": 77}, "measured": ["Measured on LuInO3 (P63cm): density 8.3 g/cm³."], "notes_on_the_results": {"notes": ["DFT reaches this structure both by itself and after a learned potential has taken the relaxation's first steps. Its relaxation looked for no distortion of lower symmetry, except any that an order of spins or orbitals brings. A separate calculation of its harmonic phonons, in the same method, gave an imaginary mode. That may mean that the crystal would distort at 0 K. These values are for the structure as given.", "Through its 8 O, Lu shares faces with 2 In, edges with 4 Lu and 4 In, and corners with 6 Lu and 2 In. Through its 6 O, In shares faces with 2 Lu, edges with 4 Lu, and corners with 2 Lu and 6 In (In–O–In 131 to 135°).", "Another structure of this formula, one built by analogy in space group P6_3cm, lies 44 meV per atom below the crystal. That structure has a formation energy of −2.823 eV per atom and 13.5 Å³ per atom, and is listed with 30 atoms in its primitive cell. On its own mesh of k-points, that structure's gap is 2.3 eV in r²SCAN.", "The relaxed crystal is itself among the listed phases, one built by analogy.", "No moments survive from a start with parallel spins.", "The band gap is direct, at Γ."]}, "run_times": {"relaxation_and_ground_state": ["The learned potential PET-MAD, first guess at the structure, which DFT may not use (20 atoms): 20 s on 4 vCPUs (AMD EPYC).", "r²SCAN single point, 3 runs (20 atoms): from 22 s (150 k-points) to 29 s (36 k-points, spin-polarised) on 4 vCPUs (AMD EPYC), summing to 80 s.", "r²SCAN relaxation, 2 runs (20 atoms, 6 steps): 24 s (24 k-points) and 25 s (36 k-points) on 4 vCPUs (AMD EPYC).", "r²SCAN single point with band energies (20 atoms, 36 k-points, bands at 70 k-points): 11 s on 16 vCPUs (AMD EPYC).", "r²SCAN single point with band energies (20 atoms, 36 k-points, bands at 4 k-points): 9 s on 4 vCPUs (AMD EPYC).", "Together these used 13 vCPU-minutes."]}}